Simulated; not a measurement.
{"material": "amorphous SiO₂/largely crystalline HfO₂ with an oxide layer of 50% Cs and 50% Gd", "family": "dipole layers between amorphous silica and largely crystalline hafnia", "design": {"dopant": "Gd", "codopant": "Cs", "share": 50}, "added_cations_1e14_per_cm2": {"Cs": 3.63, "Gd": 3.63}, "method": "Learned potentials made this structure. NEP89 quenched the two films, and PET-MAD relaxed them, and then, with every mass set to 25 u, melted the middle of the stack at 5000 K, held it at 3200 K for 4.5 ps, cooled it to 1400 K in 9 ps and then to 100 K, and relaxed it. r²SCAN in VASP at 420 eV (PAW, Γ point, dipole correction) then relaxed it for up to 12 steps, towards 0.12 eV/Å. Atoms tagged 0 stayed where the potentials put them, and those tagged 2 moved as one body. A threshold shift is the vacuum step of a blank, which is the same stack with a layer of HfO₂, less this stack's. The learned potential is poor for open 4f shells, so it melted Y in place of Gd, and only the DFT relaxation tells the two apart. There Gd is trivalent, with its 4f electrons held in the core, so their levels are left out of the gap. Our DFT code has no PAW file of Eu, Gd or Yb with 4f in the core, so VASP calculated these cells. The undoped ones are our DFT code's.", "check_against_measurements": "This method missed its check: for six elements, differences between mean shifts were 0.32 V off, where 0.25 was allowed and predicting no change gives 0.44. That supports a large change's direction, and not its size. The other quantities are unchecked. No measured shift was compared for Cs. Measured with Gd alone, in other stacks: about −0.35 V from a cap of unknown dose, though +0.11 V without the gate's silicon overlayer (Caraveo-Frescas et al., Applied Physics Letters, 2012).", "limits": "There is no silicon channel, gate metal or fixed charge, and the layer was put at the interface by hand. The potentials have no explicit long-range electrostatics. PET-MAD's energies favour large dipoles more than r²SCAN's do, so it probably exaggerates differences between layers. The slab's free faces can set its gap. The melt's height is fixed by an assumed volume for each oxide, which the added thickness mostly repeats.", "note": "This is one small glass. Its step scatters from glass to glass by 0.6 to 1.2 V, depending on the layer, so only the mean of many is a prediction. A state's shares are of its weight inside VASP's PAW spheres, and another division would give other shares.", "zero_of_the_shifts": "The blank only adds HfO₂ to HfO₂, which should shift nothing, yet its vacuum step lies 0.26 ± 0.05 V from that of the stack with no layer, for an unknown cause. So the zero of these shifts is unsure by about that much, and those from the blank were mostly more negative than the measured ones.", "threshold_shift_of_all_cells_V": {"mean": -1.103, "standard_error": 0.09, "cells": 126, "mean_from_the_stack_with_no_layer": -0.842}, "r2SCAN": {"vacuum_step_hafnia_less_silica_eV": -1.026, "slab_gap_eV": 2.83, "highest_filled_state_shares": {"O": 0.9, "Si": 0.0, "Hf": 0.05, "Cs": 0.01, "Gd": 0.04}, "lowest_empty_state_shares": {"O": 0.55, "Si": 0.45, "Hf": 0.0, "Cs": 0.01, "Gd": 0.0}, "threshold_shift_V": -0.119, "largest_force_left_eV_per_angstrom": 1.221, "dopants": {"Cs": {"effective_coordination_number": 5.11, "oxygen_bond_angstrom": 3.048, "share_of_its_oxygens_on_Si": 0.64, "share_of_its_oxygens_on_Hf": 0.36}, "Gd": {"effective_coordination_number": 5.14, "oxygen_bond_angstrom": 2.278, "share_of_its_oxygens_on_Si": 0.33, "share_of_its_oxygens_on_Hf": 0.67}}, "Si_O_Si_bridges": 44, "oxygens_on_one_Si": 7, "O_O_bonds": 0}, "structure_from_the_learned_potentials": {"cell_angstrom": [10.5, 10.5, 30.0], "elements": "O O O O O O O O O Si O O Si Si O Si Si Si O O O O O O O Si O O O O O Si O O O O O O O O O O Si Si Si O Si O O O Si O O O Si Si O O Si Si Si O Si O Si Si O O Si O Si Si O Hf O O Hf Hf Hf O O Hf Hf O O O O Hf O O O O Hf Hf Hf Hf Hf O O O O Hf Hf O O O Hf O Hf O O O Hf Hf O O Hf O O Hf O Hf O O O Hf Hf O O O O O O Hf O O O O O O O O O O Cs O Cs O Cs Gd O O Gd Cs Gd O Gd O O O", "tags": "0110111011010100010100100010011100100001110011011111110100010000010011112111221212211112112211111122211222221222112122222212122111112212221211111111111111111111", "positions_angstrom": [[2.528, 2.356, 7.926], [2.881, 9.806, 14.325], [9.004, 9.472, 10.923], [9.384, 2.866, 5.653], [2.306, 3.193, 12.086], [7.626, 4.315, 11.932], [10.434, 8.238, 13.431], [5.701, 1.542, 8.311], [4.02, 2.143, 10.32], [2.488, 9.098, 8.889], [9.777, 0.232, 5.922], [10.162, 3.453, 11.844], [1.121, 2.605, 8.7], [6.951, 0.689, 13.971], [4.651, 5.591, 5.383], [5.046, 5.304, 8.537], [5.757, 1.38, 6.698], [10.108, 9.594, 9.815], [10.267, 6.33, 7.738], [6.959, 2.222, 13.372], [6.161, 8.542, 8.04], [0.676, 4.146, 8.543], [5.455, 0.35, 14.576], [8.3, 8.687, 6.371], [2.06, 7.514, 8.524], [2.782, 2.344, 6.307], [3.904, 1.16, 12.712], [6.246, 7.569, 5.597], [6.214, 5.723, 7.505], [9.703, 5.872, 12.567], [1.13, 9.311, 10.078], [9.176, 4.705, 11.594], [2.756, 3.814, 5.619], [6.211, 10.37, 6.224], [6.615, 2.159, 10.719], [10.495, 1.789, 7.858], [9.468, 9.701, 8.377], [2.093, 6.323, 6.214], [4.251, 1.66, 6.085], [2.388, 10.162, 7.803], [1.008, 1.975, 10.199], [6.433, 8.638, 10.624], [6.706, 8.83, 6.544], [8.045, 3.649, 6.239], [3.821, 0.614, 14.261], [5.013, 3.557, 12.289], [3.29, 5.213, 6.202], [7.928, 7.735, 12.62], [0.639, 1.135, 12.794], [4.975, 6.604, 9.536], [3.775, 2.516, 11.883], [5.533, 4.024, 9.357], [7.172, 10.225, 12.664], [8.792, 6.696, 14.967], [1.117, 7.121, 7.252], [6.592, 3.076, 12.062], [1.428, 1.684, 5.658], [7.371, 4.934, 5.411], [9.78, 4.975, 8.504], [0.871, 2.354, 11.809], [6.162, 5.963, 5.9], [6.855, 2.518, 6.263], [9.676, 9.382, 6.806], [8.59, 4.231, 7.679], [10.389, 1.69, 6.226], [5.386, 8.202, 9.439], [3.717, 4.89, 7.732], [0.492, 8.458, 6.561], [7.582, 9.007, 11.71], [9.296, 5.227, 10.04], [5.444, 2.429, 9.604], [9.23, 7.167, 13.507], [3.635, 9.076, 24.617], [0.045, 4.499, 18.8], [0.45, 0.634, 16.432], [7.032, 7.897, 20.602], [1.886, 2.675, 24.187], [1.886, 7.924, 24.184], [3.764, 9.282, 19.233], [7.138, 6.635, 24.553], [3.618, 5.393, 21.017], [3.635, 5.26, 23.086], [5.386, 7.923, 24.185], [2.058, 0.826, 18.663], [0.135, 5.768, 20.85], [0.048, 3.375, 17.141], [7.173, 5.414, 20.953], [0.14, 0.01, 23.086], [0.182, 0.773, 20.853], [5.525, 5.089, 18.953], [0.134, 3.825, 24.61], [5.385, 9.39, 22.797], [3.606, 4.405, 19.077], [7.29, 4.095, 19.129], [5.317, 6.721, 20.388], [5.404, 1.304, 20.51], [8.75, 6.779, 20.481], [5.334, 8.064, 18.806], [0.137, 6.636, 24.553], [3.637, 1.385, 24.559], [1.887, 4.139, 22.795], [1.041, 9.575, 17.849], [2.027, 1.66, 20.457], [8.888, 9.394, 22.793], [1.888, 1.413, 22.605], [8.889, 6.665, 22.599], [8.886, 2.673, 24.18], [0.137, 9.077, 24.611], [8.782, 1.418, 20.452], [7.133, 3.824, 24.606], [5.383, 1.411, 22.599], [7.137, 1.384, 24.55], [7.221, 9.253, 19.022], [1.967, 6.88, 20.325], [5.386, 6.662, 22.601], [9.226, 3.224, 19.728], [5.384, 2.674, 24.18], [8.885, 4.142, 22.792], [8.892, 1.414, 22.597], [0.136, 5.259, 23.085], [1.889, 6.661, 22.602], [7.136, 0.008, 23.084], [3.091, 6.323, 18.797], [3.636, 3.826, 24.613], [9.172, 8.307, 19.274], [7.135, 5.259, 23.085], [3.636, 0.008, 23.09], [0.56, 6.306, 18.264], [3.732, 7.973, 20.809], [1.598, 8.727, 19.647], [3.967, 2.631, 20.105], [3.558, 0.22, 20.923], [1.889, 9.388, 22.793], [8.887, 7.926, 24.181], [7.193, 0.12, 20.972], [3.636, 6.634, 24.557], [0.136, 1.384, 24.556], [5.384, 4.14, 22.79], [5.412, 0.078, 18.945], [7.137, 9.075, 24.61], [8.102, 0.648, 15.071], [2.887, 9.152, 17.404], [8.543, 0.498, 18.671], [8.61, 5.618, 18.729], [2.114, 6.484, 11.482], [7.414, 3.176, 17.414], [5.333, 8.136, 15.726], [3.271, 1.768, 15.225], [2.137, 6.359, 15.935], [1.975, 2.217, 16.897], [0.275, 8.552, 16.359], [7.529, 8.606, 17.232], [9.187, 7.261, 17.087], [5.506, 3.927, 15.473], [8.908, 1.691, 16.853], [1.638, 3.517, 19.608], [0.685, 10.016, 14.419], [3.932, 8.919, 9.692], [6.902, 2.585, 20.378], [3.257, 3.907, 17.236]]}, "structure_after_r2SCAN": {"cell_angstrom": [10.5, 10.5, 30.0], "elements": "O O O O O O O O O Si O O Si Si O Si Si Si O O O O O O O Si O O O O O Si O O O O O O O O O O Si Si Si O Si O O O Si O O O Si Si O O Si Si Si O Si O Si Si O O Si O Si Si O Hf O O Hf Hf Hf O O Hf Hf O O O O Hf O O O O Hf Hf Hf Hf Hf O O O O Hf Hf O O O Hf O Hf O O O Hf Hf O O Hf O O Hf O Hf O O O Hf Hf O O O O O O Hf O O O O O O O O O O Cs O Cs O Cs Gd O O Gd Cs Gd O Gd O O O", "tags": "0110111011010100010100100010011100100001110011011111110100010000010011112111221212211112112211111122211222221222112122222212122111112212221211111111111111111111", "positions_angstrom": [[2.528, 2.356, 7.926], [3.122, 9.519, 14.044], [8.999, 9.521, 10.89], [9.384, 2.866, 5.653], [2.343, 3.088, 12.129], [7.658, 4.282, 11.919], [10.44, 8.188, 13.456], [5.701, 1.542, 8.311], [4.019, 2.171, 10.282], [2.476, 9.105, 8.879], [9.777, 0.232, 5.922], [10.191, 3.4, 11.807], [1.121, 2.605, 8.7], [7.048, 0.657, 13.957], [4.651, 5.591, 5.383], [5.046, 5.304, 8.537], [5.757, 1.38, 6.698], [10.123, 9.618, 9.81], [10.267, 6.33, 7.738], [7.065, 2.174, 13.329], [6.161, 8.542, 8.04], [0.676, 4.146, 8.543], [5.534, 0.36, 14.551], [8.3, 8.687, 6.371], [2.06, 7.514, 8.524], [2.782, 2.344, 6.307], [4.045, 1.03, 12.562], [6.246, 7.569, 5.597], [6.214, 5.723, 7.505], [9.768, 5.814, 12.55], [1.146, 9.318, 10.062], [9.212, 4.662, 11.583], [2.756, 3.814, 5.619], [6.211, 10.37, 6.224], [6.627, 2.142, 10.696], [10.495, 1.789, 7.858], [9.468, 9.701, 8.377], [2.093, 6.323, 6.214], [4.251, 1.66, 6.085], [2.365, 10.165, 7.786], [1.035, 1.96, 10.184], [6.412, 8.655, 10.608], [6.706, 8.83, 6.544], [8.045, 3.649, 6.239], [3.92, 0.432, 14.085], [5.044, 3.491, 12.315], [3.29, 5.213, 6.202], [7.99, 7.662, 12.435], [0.663, 1.034, 12.74], [4.965, 6.61, 9.528], [3.815, 2.448, 11.871], [5.548, 4.034, 9.355], [7.195, 10.15, 12.679], [8.582, 6.66, 14.811], [1.117, 7.121, 7.252], [6.628, 3.04, 12.054], [1.428, 1.684, 5.658], [7.371, 4.934, 5.411], [9.78, 4.975, 8.504], [0.895, 2.29, 11.807], [6.162, 5.963, 5.9], [6.855, 2.518, 6.263], [9.676, 9.382, 6.806], [8.59, 4.231, 7.679], [10.389, 1.69, 6.226], [5.379, 8.21, 9.429], [3.717, 4.89, 7.732], [0.492, 8.458, 6.561], [7.602, 8.998, 11.656], [9.305, 5.211, 10.035], [5.454, 2.438, 9.597], [9.23, 7.125, 13.413], [4.172, 9.122, 24.596], [0.535, 4.448, 18.537], [0.809, 0.411, 16.575], [7.645, 7.97, 20.494], [2.423, 2.721, 24.165], [2.424, 7.97, 24.163], [4.214, 9.301, 19.15], [7.675, 6.681, 24.532], [4.193, 5.478, 20.982], [4.172, 5.306, 23.065], [5.924, 7.969, 24.164], [2.69, 0.542, 18.706], [0.681, 5.864, 20.627], [0.436, 3.056, 17.119], [7.701, 5.496, 20.944], [0.677, 0.056, 23.064], [0.659, 0.786, 20.832], [5.926, 5.152, 18.982], [0.671, 3.872, 24.589], [5.922, 9.436, 22.776], [4.025, 4.284, 19.083], [7.744, 4.154, 19.126], [5.954, 6.758, 20.388], [5.906, 1.313, 20.512], [9.334, 6.847, 20.371], [5.799, 8.037, 18.755], [0.674, 6.682, 24.532], [4.175, 1.432, 24.538], [2.424, 4.186, 22.774], [1.406, 9.342, 17.824], [2.532, 1.539, 20.415], [9.426, 9.44, 22.772], [2.426, 1.459, 22.584], [9.427, 6.711, 22.577], [9.423, 2.719, 24.158], [0.674, 9.124, 24.589], [9.27, 1.514, 20.45], [7.671, 3.87, 24.585], [5.92, 1.457, 22.578], [7.675, 1.43, 24.528], [7.701, 9.338, 18.948], [2.555, 6.864, 20.471], [5.923, 6.708, 22.58], [9.681, 3.285, 19.633], [5.922, 2.72, 24.159], [9.423, 4.189, 22.77], [9.429, 1.46, 22.576], [0.673, 5.305, 23.063], [2.426, 6.708, 22.58], [7.674, 0.054, 23.063], [2.769, 5.824, 18.771], [4.174, 3.873, 24.591], [9.818, 8.298, 19.059], [7.672, 5.306, 23.063], [4.174, 0.055, 23.069], [0.615, 5.754, 17.103], [4.305, 7.972, 20.685], [2.084, 8.582, 19.629], [4.404, 2.617, 20.225], [4.104, 0.176, 20.929], [2.426, 9.434, 22.772], [9.425, 7.972, 24.16], [7.695, 0.194, 20.976], [4.173, 6.681, 24.535], [0.674, 1.431, 24.535], [5.921, 4.187, 22.769], [5.9, 0.099, 18.922], [7.674, 9.122, 24.588], [8.207, 0.588, 15.042], [3.295, 8.922, 17.373], [8.972, 0.534, 18.734], [9.071, 5.674, 18.731], [2.06, 6.613, 11.584], [7.851, 3.229, 17.429], [5.833, 8.154, 15.624], [3.083, 1.477, 14.985], [2.752, 6.29, 15.629], [2.405, 2.078, 17.004], [0.702, 8.415, 16.241], [7.951, 8.815, 17.163], [9.486, 7.172, 16.817], [6.062, 4.024, 15.451], [9.258, 1.59, 16.791], [2.078, 3.231, 19.342], [0.932, 9.927, 14.42], [3.929, 8.93, 9.656], [7.361, 2.644, 20.362], [3.992, 3.615, 17.262]]}, "run_times": ["melt and quench of 2 cells with the learned potential PET-MAD, 64 runs (160 atoms): 2,176 to 5,678 s each on 4 vCPUs (AMD EPYC, Intel Xeon).", "r²SCAN relaxation in VASP, 126 runs (160 atoms): 1,190 to 7,216 s each on 16 vCPUs (AMD EPYC, Intel Xeon).", "HSE06 single point in VASP, 4 runs (160 atoms): 1,273 to 1,780 s each on 16 vCPUs (AMD EPYC, Intel Xeon)."]}